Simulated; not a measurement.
{"material": "ErAu on AlN(0001)", "family": "contacts to nitride semiconductors", "design": {"semiconductor": "AlN", "face": "(0001)", "contact": "ErAu"}, "name": "ErAu on AlN(0001)", "semiconductor": "AlN", "semiconductor_face": "(0001)", "contact": "ErAu", "contact_structure": "relaxed from COD 1510124", "contact_space_group": "Pm-3m", "spin": "none, so any magnetic order is left out", "terminating_element": null, "segregated_element": null, "method": "Periodic cells of alternating semiconductor and contact, each with two interfaces and its own orientation of the contact, which takes the strain. The learned potential PET-MAD chose each cell's endings and arrangement. Our DFT code then relaxed all but the semiconductor's middle in r²SCAN (PAW, 480 eV). A barrier joins r²SCAN's Fermi level to the bulk's HSE06 band edges through the electrostatic potential in that middle, with spin–orbit coupling in the valence edge. It is the named face's, and the interface energy is the mean of that face's and the opposite one's. The interface energy is against the bulk semiconductor and the strained contact, whose strain energy is the learned potential's, at the chemical potentials given, which are in the middle of any range that is left free, and against the pure element for any added atoms. That with no reservoir has each cell at the potentials that favour it least, of those that the two crystals allow. A relaxation has settled once its forces are under 0.12 eV/Å and the next step promises under 0.03 eV, or once they are under 0.35 eV/Å and two steps have gained under 0.03 eV.", "check_against_measurements": {"summary": "This method failed its comparison with measurements on such contacts. Against published electron barriers of 13 contacts on GaN and AlN, it was 1.16 eV off (root mean square), though studies of n-type and p-type layers differ by more than that among themselves. Within one study, the difference between two contacts was 1.00 eV off, which is worse than the 0.42 eV of predicting none. AlGaN₂, BN, most compounds and interface energies are unchecked. That comparison came before the search was made to favour stoichiometric faces, and a rerun of most of its cases was still worse than predicting none. The calculated gaps of GaN and AlN are 3.15 and 5.61 eV, against a measured 3.43 (Liu et al., MRS Proceedings) and 6.02 (Physical Review B 82, 075208, 2010). So these values are this method's, and aren't known to be a real contact's.", "properties": {}}, "known_limit": "Where our DFT code holds a lanthanide's 4f shell in the core, it uses pslibrary's PAW files with an added f projector. That projector was set by agreement with VASP, so a repeat in VASP isn't wholly independent.", "notes": ["on this polar face the barrier is rough, as the potential's slope in the semiconductor's middle is followed in a straight line to the face", "the 4f electrons of Er are held in the core, as for a trivalent atom", "every interface is clean and at 0 K; the search lets the outer 3 to 4 Å of each crystal mix, which for a reactive metal can take up most or all of the contact, as that may be only 11 Å thick", "the search is short and can miss the lowest arrangement, and the barriers have no image lowering or band bending", "the k-mesh is shifted to leave out the zone's centre, so states at a band's very edge aren't sampled; a negative barrier means that the Fermi level lies in the band, and its size is rough", "VASP supplied the band edges' small steps from the k-mesh to the true extrema, and the spin–orbit shift", "the learned potential was given Y in place of Er", "in choosing the cells, any more or less N than a stoichiometric face has was priced at whichever end of the semiconductor's range of chemical potentials favours it least", "the search could add or remove outer atoms, so the element that meets the contact needn't be the one that usually ends this face"], "caution": "Some of these results are doubtful; see the notes after them.", "electron_barrier_eV": 2.6, "hole_barrier_eV": 3.01, "hse06_band_gap_eV": 5.61, "interface_energy_J_per_m2": 0.99, "interface_energy_with_no_reservoir_J_per_m2": 1.17, "values_are": "means over the cells", "cells_without_a_result": 0, "barrier_standard_error_eV": 0.19, "barrier_standard_error_is": "from the 0.27 eV by which such a contact's cells usually scatter", "chemical_potentials_against_the_elements_eV": {"Al": -1.63, "N": -1.63, "Er": -0.97, "Au": -0.97}, "cells": [{"contact_face": "(111)", "contact_strains_percent": [-5.1, -5.1], "area_angstrom2": 58.5, "formula": "Al63Au18Er16N63", "electron_barrier_eV": 2.67, "hole_barrier_eV": 2.94, "interface_energy_J_per_m2": 1.04, "rough_electron_barrier_at_the_opposite_face_eV": 2.23, "k_mesh": [4, 4, 1], "largest_force_eV_per_angstrom": 0.048, "relaxation_settled": true, "thickest_mixed_layer_angstrom": 0.0, "contact_atoms": 34, "contact_atoms_over_3.6_angstrom_from_the_semiconductors": 23, "structure_from_the_learned_potential": {"lattice_angstrom": [[-1.553, 8.069, 0.0], [-6.212, -5.38, 0.0], [-0.457, -4.519, 36.324]], "species": ["Au", "Au", "Au", "Au", "Au", "Er", "Er", "Er", "Er", "N", "N", "N", "N", "N", "N", "N", "Al", "Al", "Al", "Al", "Al", "Al", "Al", "N", "N", "N", "N", "N", "N", "N", "Al", "Al", "Al", "Al", "Al", "Al", "Al", "N", "N", "N", "N", "N", "N", "N", "Al", "Al", "Al", "Al", "Al", "Al", "Al", "N", "N", "N", "N", "N", "N", "N", "Al", "Al", "Al", "Al", "Al", "Al", "Al", "N", "N", "N", "N", "N", "N", "N", "Al", "Al", "Al", "Al", "Al", "Al", "Al", "N", "N", "N", "N", "N", "N", "N", "Al", "Al", "Al", "Al", "Al", "Al", "Al", "N", "N", "N", "N", "N", "N", "N", "Al", "Al", "Al", "Al", "Al", "Al", "Al", "N", "N", "N", "N", "N", "N", "N", "Al", "Al", "Al", "Al", "Al", "Al", "Al", "N", "N", "N", "N", "N", "N", "N", "Al", "Al", "Al", "Al", "Al", "Al", "Al", "Au", "Au", "Au", "Au", "Er", "Er", "Er", "Au", "Au", "Au", "Er", "Er", "Er", "Au", "Au", "Au", "Er", "Er", "Er", "Au", "Au", "Au", "Er", "Er", "Er"], "cartesian_positions_angstrom": [[-6.937, -1.895, -14.346], [-5.738, 3.014, -14.309], [-2.827, -1.095, -14.336], [-3.09, 1.797, -14.155], [-1.549, 6.277, -13.897], [-4.655, -2.674, -12.723], [-2.662, 3.944, -12.102], [-5.173, 1.098, -12.091], [-1.459, 0.35, -12.094], [-3.068, 0.009, -10.389], [-4.659, -2.69, -10.376], [-1.58, 2.716, -10.388], [-4.673, 2.648, -10.386], [-6.169, 0.059, -10.271], [-3.075, 5.306, -10.272], [-0.078, 0.006, -10.268], [-4.628, -0.908, -9.703], [-4.684, 4.457, -9.707], [-6.218, -3.555, -9.704], [-3.106, 1.793, -9.672], [-1.572, -0.992, -9.603], [-6.286, 1.851, -9.601], [-1.466, 4.511, -9.6], [-4.645, -0.899, -7.806], [-4.668, 4.47, -7.807], [-3.105, 1.792, -7.794], [-6.218, -3.574, -7.806], [-1.564, -0.914, -7.748], [-6.221, 1.809, -7.747], [-1.534, 4.48, -7.747], [-4.659, -2.691, -7.182], [-3.112, -0.001, -7.161], [-4.656, 2.694, -7.162], [-0.015, 0.016, -7.16], [-1.55, 2.684, -7.16], [-3.114, 5.358, -7.16], [-6.191, 0.003, -7.158], [-4.659, -2.691, -5.291], [-6.206, -0.001, -5.278], [-3.109, 0.001, -5.28], [-4.656, 2.69, -5.28], [-0.004, 0.004, -5.278], [-1.553, 2.686, -5.279], [-3.109, 5.373, -5.279], [-6.211, -3.585, -4.67], [-1.552, 4.482, -4.673], [-4.658, -0.9, -4.67], [-6.213, 1.795, -4.673], [-1.555, -0.899, -4.673], [-3.106, 1.793, -4.668], [-4.661, 4.482, -4.67], [-6.212, -3.586, -2.781], [-1.553, 4.483, -2.781], [-4.659, -0.897, -2.781], [-6.212, 1.793, -2.781], [-1.553, -0.897, -2.781], [-3.106, 1.793, -2.781], [-4.659, 4.483, -2.781], [-4.659, -2.69, -2.193], [-6.212, 0.0, -2.193], [-3.106, 0.0, -2.193], [-4.659, 2.69, -2.193], [0.0, 0.0, -2.193], [-1.553, 2.69, -2.193], [-3.106, 5.38, -2.193], [-4.659, -2.69, -0.294], [-6.212, 0.0, -0.294], [-3.106, 0.0, -0.294], [-4.659, 2.69, -0.294], [0.0, 0.0, -0.294], [-1.553, 2.69, -0.294], [-3.106, 5.38, -0.294], [-6.212, -3.586, 0.294], [-1.553, 4.483, 0.294], [-4.659, -0.897, 0.294], [-6.212, 1.793, 0.294], [-1.553, -0.897, 0.294], [-3.106, 1.793, 0.294], [-4.659, 4.483, 0.294], [-6.212, -3.586, 2.193], [-1.553, 4.483, 2.193], [-4.659, -0.897, 2.193], [-6.212, 1.793, 2.193], [-1.553, -0.897, 2.193], [-3.106, 1.793, 2.193], [-4.659, 4.483, 2.193], [-4.659, -2.69, 2.781], [-6.212, 0.0, 2.781], [-3.106, 0.0, 2.781], [-4.659, 2.69, 2.781], [0.0, 0.0, 2.781], [-1.553, 2.69, 2.781], [-3.106, 5.38, 2.781], [-4.656, -2.695, 4.693], [-6.209, 0.006, 4.693], [-3.101, -0.0, 4.69], [-4.659, 2.69, 4.689], [-0.003, -0.004, 4.689], [-1.56, 2.69, 4.693], [-3.108, 5.384, 4.69], [-6.216, -3.591, 5.252], [-1.556, 4.489, 5.253], [-4.653, -0.897, 5.253], [-6.212, 1.803, 5.27], [-1.553, -0.896, 5.274], [-3.115, 1.789, 5.269], [-4.651, 4.478, 5.269], [-1.553, 4.496, 7.159], [-4.648, -0.901, 7.158], [-6.222, -3.592, 7.158], [-3.124, 1.783, 7.191], [-4.64, 4.474, 7.191], [-6.213, 1.816, 7.192], [-1.553, -0.895, 7.205], [-6.2, 0.007, 7.698], [-1.563, 2.698, 7.697], [-4.66, -2.701, 7.697], [-0.006, 0.012, 7.763], [-3.095, 5.382, 7.761], [-3.112, -0.008, 7.762], [-4.659, 2.691, 7.787], [-4.67, -2.729, 9.585], [-6.172, 0.014, 9.588], [-1.584, 2.718, 9.586], [-0.019, 0.031, 9.726], [-3.072, 5.38, 9.722], [-3.125, -0.03, 9.722], [-4.66, 2.69, 9.768], [-1.471, 4.489, 10.226], [-6.261, -3.515, 10.234], [-4.696, -0.973, 10.234], [-6.232, 1.768, 10.286], [-3.074, 1.79, 10.287], [-4.675, 4.513, 10.286], [-1.556, -0.896, 10.324], [-6.21, -1.792, 12.385], [-3.374, -2.423, 12.59], [-7.068, 0.972, 12.605], [-1.948, 1.446, 12.596], [-5.247, -4.383, 13.6], [-2.724, 4.059, 13.589], [-4.408, 0.303, 13.614], [-1.56, -0.896, 14.14], [-6.153, -1.8, 15.397], [-4.64, 2.666, 15.529], [-7.08, 0.961, 15.863], [-1.905, 1.486, 15.975], [-3.345, -2.466, 16.012], [-4.105, 0.055, 17.19], [-5.546, -4.326, 17.215], [-2.644, 4.252, 17.26], [-1.179, -1.042, 18.612], [-4.859, 2.486, 18.526], [-6.209, -1.513, 18.422], [-6.652, 0.858, 20.329], [-2.008, 1.767, 18.982], [-3.578, -2.702, 19.044], [-3.823, -0.072, 20.77], [-5.734, -4.242, 20.784], [-2.665, 4.225, 20.78]]}, "structure_relaxed_in_r2scan": {"lattice_angstrom": [[-1.553, 8.069, 0.0], [-6.212, -5.38, 0.0], [-0.467, -4.492, 35.93]], "species": ["Au", "Au", "Au", "Au", "Au", "Er", "Er", "Er", "Er", "N", "N", "N", "N", "N", "N", "N", "Al", "Al", "Al", "Al", "Al", "Al", "Al", "N", "N", "N", "N", "N", "N", "N", "Al", "Al", "Al", "Al", "Al", "Al", "Al", "N", "N", "N", "N", "N", "N", "N", "Al", "Al", "Al", "Al", "Al", "Al", "Al", "N", "N", "N", "N", "N", "N", "N", "Al", "Al", "Al", "Al", "Al", "Al", "Al", "N", "N", "N", "N", "N", "N", "N", "Al", "Al", "Al", "Al", "Al", "Al", "Al", "N", "N", "N", "N", "N", "N", "N", "Al", "Al", "Al", "Al", "Al", "Al", "Al", "N", "N", "N", "N", "N", "N", "N", "Al", "Al", "Al", "Al", "Al", "Al", "Al", "N", "N", "N", "N", "N", "N", "N", "Al", "Al", "Al", "Al", "Al", "Al", "Al", "N", "N", "N", "N", "N", "N", "N", "Al", "Al", "Al", "Al", "Al", "Al", "Al", "Au", "Au", "Au", "Au", "Er", "Er", "Er", "Au", "Au", "Au", "Er", "Er", "Er", "Au", "Au", "Au", "Er", "Er", "Er", "Au", "Au", "Au", "Er", "Er", "Er"], "cartesian_positions_angstrom": [[-6.977, -1.894, -14.286], [-5.716, 3.008, -14.206], [-2.825, -1.085, -14.262], [-3.096, 1.797, -14.02], [-1.552, 6.28, -13.731], [-4.704, -2.658, -12.719], [-2.696, 3.929, -12.051], [-5.168, 1.09, -12.05], [-1.459, 0.338, -12.056], [-3.062, 0.008, -10.339], [-4.662, -2.689, -10.364], [-1.584, 2.723, -10.344], [-4.669, 2.648, -10.339], [-6.156, 0.066, -10.223], [-3.077, 5.301, -10.23], [-0.084, 0.012, -10.222], [-4.622, -0.91, -9.707], [-4.691, 4.459, -9.711], [-6.221, -3.549, -9.709], [-3.104, 1.792, -9.66], [-1.571, -0.994, -9.597], [-6.286, 1.857, -9.6], [-1.46, 4.517, -9.602], [-4.642, -0.901, -7.784], [-4.671, 4.471, -7.786], [-3.105, 1.793, -7.763], [-6.217, -3.569, -7.785], [-1.564, -0.914, -7.725], [-6.22, 1.812, -7.726], [-1.534, 4.482, -7.728], [-4.659, -2.69, -7.184], [-3.111, -0.002, -7.164], [-4.658, 2.696, -7.166], [-0.014, 0.018, -7.17], [-1.548, 2.687, -7.165], [-3.114, 5.357, -7.17], [-6.189, 0.004, -7.171], [-4.659, -2.69, -5.278], [-6.205, 0.001, -5.271], [-3.108, 0.002, -5.268], [-4.656, 2.692, -5.269], [-0.004, 0.005, -5.27], [-1.553, 2.687, -5.269], [-3.108, 5.373, -5.27], [-6.211, -3.585, -4.678], [-1.55, 4.483, -4.682], [-4.658, -0.898, -4.678], [-6.213, 1.796, -4.683], [-1.554, -0.899, -4.683], [-3.106, 1.794, -4.676], [-4.661, 4.483, -4.677], [-6.212, -3.586, -2.781], [-1.553, 4.483, -2.781], [-4.659, -0.897, -2.781], [-6.212, 1.793, -2.781], [-1.553, -0.897, -2.781], [-3.106, 1.793, -2.781], [-4.659, 4.483, -2.781], [-4.659, -2.69, -2.193], [-6.212, 0.0, -2.193], [-3.106, 0.0, -2.193], [-4.659, 2.69, -2.193], [0.0, 0.0, -2.193], [-1.553, 2.69, -2.193], [-3.106, 5.38, -2.193], [-4.659, -2.69, -0.294], [-6.212, 0.0, -0.294], [-3.106, 0.0, -0.294], [-4.659, 2.69, -0.294], [0.0, 0.0, -0.294], [-1.553, 2.69, -0.294], [-3.106, 5.38, -0.294], [-6.212, -3.586, 0.294], [-1.553, 4.483, 0.294], [-4.659, -0.897, 0.294], [-6.212, 1.793, 0.294], [-1.553, -0.897, 0.294], [-3.106, 1.793, 0.294], [-4.659, 4.483, 0.294], [-6.212, -3.586, 2.193], [-1.553, 4.483, 2.193], [-4.659, -0.897, 2.193], [-6.212, 1.793, 2.193], [-1.553, -0.897, 2.193], [-3.106, 1.793, 2.193], [-4.659, 4.483, 2.193], [-4.659, -2.69, 2.781], [-6.212, 0.0, 2.781], [-3.106, 0.0, 2.781], [-4.659, 2.69, 2.781], [0.0, 0.0, 2.781], [-1.553, 2.69, 2.781], [-3.106, 5.38, 2.781], [-4.655, -2.695, 4.681], [-6.208, 0.004, 4.681], [-3.1, -0.002, 4.68], [-4.658, 2.689, 4.678], [-0.002, -0.005, 4.68], [-1.557, 2.69, 4.682], [-3.107, 5.384, 4.681], [-6.213, -3.591, 5.26], [-1.554, 4.488, 5.262], [-4.652, -0.898, 5.262], [-6.209, 1.801, 5.276], [-1.552, -0.898, 5.285], [-3.113, 1.789, 5.275], [-4.65, 4.477, 5.276], [-1.552, 4.492, 7.155], [-4.649, -0.901, 7.153], [-6.216, -3.593, 7.15], [-3.12, 1.781, 7.176], [-4.64, 4.473, 7.18], [-6.209, 1.811, 7.179], [-1.551, -0.898, 7.202], [-6.2, 0.005, 7.728], [-1.56, 2.692, 7.72], [-4.657, -2.7, 7.726], [0.003, 0.011, 7.78], [-3.095, 5.372, 7.784], [-3.115, -0.007, 7.782], [-4.656, 2.688, 7.806], [-4.662, -2.724, 9.595], [-6.177, 0.015, 9.601], [-1.578, 2.707, 9.589], [-0.008, 0.028, 9.709], [-3.075, 5.374, 9.72], [-3.122, -0.025, 9.712], [-4.654, 2.686, 9.741], [-1.473, 4.478, 10.252], [-6.25, -3.52, 10.266], [-4.692, -0.965, 10.279], [-6.22, 1.773, 10.32], [-3.075, 1.793, 10.313], [-4.678, 4.499, 10.322], [-1.549, -0.894, 10.273], [-6.219, -1.785, 12.365], [-3.39, -2.453, 12.628], [-7.044, 0.984, 12.654], [-1.971, 1.461, 12.635], [-5.277, -4.369, 13.526], [-2.722, 4.079, 13.518], [-4.396, 0.265, 13.587], [-1.609, -0.886, 14.158], [-6.167, -1.76, 15.328], [-4.677, 2.638, 15.409], [-7.112, 0.98, 15.77], [-1.916, 1.552, 15.899], [-3.405, -2.531, 15.928], [-4.097, 0.044, 17.088], [-5.632, -4.371, 17.205], [-2.641, 4.338, 17.18], [-1.237, -1.025, 18.458], [-4.852, 2.534, 18.337], [-6.229, -1.518, 18.257], [-6.661, 0.873, 20.077], [-2.038, 1.78, 18.831], [-3.613, -2.672, 18.875], [-3.868, -0.014, 20.545], [-5.746, -4.251, 20.558], [-2.647, 4.254, 20.572]]}}, {"contact_face": "(111)", "contact_strains_percent": [-6.8, -6.8], "area_angstrom2": 75.2, "formula": "Al81Au22Er23N81", "electron_barrier_eV": 2.52, "hole_barrier_eV": 3.09, "interface_energy_J_per_m2": 0.94, "rough_electron_barrier_at_the_opposite_face_eV": 2.37, "k_mesh": [4, 4, 1], "largest_force_eV_per_angstrom": 0.106, "relaxation_settled": true, "thickest_mixed_layer_angstrom": 1.7, "contact_atoms": 45, "contact_atoms_over_3.6_angstrom_from_the_semiconductors": 28, "structure_from_the_learned_potential": {"lattice_angstrom": [[9.318, 0.0, 0.0], [-4.659, 8.069, 0.0], [3.253, -0.648, 37.284]], "species": ["Er", "Er", "Er", "Er", "Au", "Au", "Au", "Au", "Au", "Er", "Er", "Er", "Er", "Er", "N", "N", "N", "N", "N", "N", "N", "N", "N", "Al", "Al", "Al", "Al", "Al", "Al", "Al", "Al", "Al", "N", "N", "N", "N", "N", "N", "N", "N", "N", "Al", "Al", "Al", "Al", "Al", "Al", "Al", "Al", "Al", "N", "N", "N", "N", "N", "N", "N", "N", "N", "Al", "Al", "Al", "Al", "Al", "Al", "Al", "Al", "Al", "N", "N", "N", "N", "N", "N", "N", "N", "N", "Al", "Al", "Al", "Al", "Al", "Al", "Al", "Al", "Al", "N", "N", "N", "N", "N", "N", "N", "N", "N", "Al", "Al", "Al", "Al", "Al", "Al", "Al", "Al", "Al", "N", "N", "N", "N", "N", "N", "N", "N", "N", "Al", "Al", "Al", "Al", "Al", "Al", "Al", "Al", "Al", "N", "N", "N", "N", "N", "N", "N", "N", "N", "Al", "Al", "Al", "Al", "Al", "Al", "Al", "Al", "Al", "N", "N", "N", "N", "N", "N", "N", "N", "N", "Al", "Al", "Al", "Al", "Al", "Al", "Al", "Al", "Al", "N", "N", "N", "N", "N", "N", "N", "N", "N", "Al", "Al", "Al", "Al", "Al", "Al", "Al", "Al", "Er", "Au", "Au", "Au", "Au", "Er", "Al", "Au", "Er", "Er", "Er", "Er", "Au", "Au", "Au", "Au", "Er", "Er", "Er", "Er", "Au", "Au", "Au", "Au", "Er", "Er", "Er", "Er", "Au", "Au", "Au", "Au"], "cartesian_positions_angstrom": [[3.1, 5.255, -15.491], [-1.516, 5.265, -15.519], [0.915, 0.508, -15.232], [5.321, 0.51, -15.231], [5.564, 3.644, -14.48], [3.128, 2.374, -13.901], [0.667, 3.608, -14.42], [-1.587, 7.254, -13.504], [3.115, 7.815, -13.68], [7.745, 2.763, -12.758], [5.023, 5.777, -12.313], [1.277, 5.762, -12.25], [1.425, 1.097, -11.88], [4.761, 1.055, -11.867], [3.095, 5.38, -10.49], [1.488, 8.077, -10.334], [0.066, 0.016, -10.336], [3.107, 0.093, -10.339], [-1.553, 2.691, -10.38], [6.157, 5.382, -10.35], [0.055, 5.383, -10.337], [4.676, 2.626, -10.228], [1.536, 2.63, -10.217], [3.11, 7.194, -9.793], [-1.554, 4.505, -9.778], [4.63, 4.434, -9.682], [1.573, 4.43, -9.657], [-3.076, 7.15, -9.654], [-0.031, 7.146, -9.644], [6.272, 1.816, -9.601], [-0.062, 1.816, -9.594], [3.107, 1.838, -9.532], [3.107, 7.168, -7.86], [-1.554, 4.482, -7.846], [4.646, 4.481, -7.798], [-0.013, 7.171, -7.777], [1.564, 4.482, -7.783], [-3.092, 7.171, -7.783], [6.231, 1.794, -7.746], [-0.02, 1.794, -7.741], [3.105, 1.793, -7.693], [3.108, 5.393, -7.181], [6.216, 5.371, -7.193], [-0.008, 5.371, -7.187], [4.65, 8.054, -7.183], [1.563, 8.055, -7.183], [-1.554, 2.713, -7.145], [4.669, 2.696, -7.144], [-1.554, 8.061, -7.133], [1.542, 2.694, -7.139], [-0.003, -0.007, -5.292], [-1.554, 2.698, -5.27], [-3.105, 5.375, -5.299], [3.105, -0.006, -5.262], [1.548, 2.693, -5.266], [-0.002, 5.376, -5.295], [6.216, -0.007, -5.292], [4.664, 2.694, -5.269], [3.106, 5.384, -5.293], [3.106, 7.171, -4.672], [6.214, 1.789, -4.672], [4.659, 4.487, -4.673], [-3.11, 7.167, -4.674], [-0.003, 1.789, -4.672], [-1.554, 4.487, -4.67], [0.004, 7.168, -4.673], [3.106, 1.794, -4.669], [1.552, 4.487, -4.673], [3.106, 7.173, -2.781], [6.212, 1.793, -2.781], [4.659, 4.483, -2.781], [-3.106, 7.173, -2.781], [0.0, 1.793, -2.781], [-1.553, 4.483, -2.781], [0.0, 7.173, -2.781], [3.106, 1.793, -2.781], [1.553, 4.483, -2.781], [0.0, 0.0, -2.193], [-1.553, 2.69, -2.193], [-3.106, 5.38, -2.193], [3.106, 0.0, -2.193], [1.553, 2.69, -2.193], [0.0, 5.38, -2.193], [6.212, 0.0, -2.193], [4.659, 2.69, -2.193], [3.106, 5.38, -2.193], [0.0, 0.0, -0.294], [-1.553, 2.69, -0.294], [-3.106, 5.38, -0.294], [3.106, 0.0, -0.294], [1.553, 2.69, -0.294], [0.0, 5.38, -0.294], [6.212, 0.0, -0.294], [4.659, 2.69, -0.294], [3.106, 5.38, -0.294], [3.106, 7.173, 0.294], [6.212, 1.793, 0.294], [4.659, 4.483, 0.294], [-3.106, 7.173, 0.294], [0.0, 1.793, 0.294], [-1.553, 4.483, 0.294], [0.0, 7.173, 0.294], [3.106, 1.793, 0.294], [1.553, 4.483, 0.294], [3.106, 7.173, 2.193], [6.212, 1.793, 2.193], [4.659, 4.483, 2.193], [-3.106, 7.173, 2.193], [0.0, 1.793, 2.193], [-1.553, 4.483, 2.193], [0.0, 7.173, 2.193], [3.106, 1.793, 2.193], [1.553, 4.483, 2.193], [0.0, 0.0, 2.781], [-1.553, 2.69, 2.781], [-3.106, 5.38, 2.781], [3.106, 0.0, 2.781], [1.553, 2.69, 2.781], [0.0, 5.38, 2.781], [6.212, 0.0, 2.781], [4.659, 2.69, 2.781], [3.106, 5.38, 2.781], [0.003, -0.002, 4.68], [-1.557, 2.686, 4.692], [-3.108, 5.38, 4.697], [3.104, 0.001, 4.692], [1.555, 2.68, 4.698], [-0.005, 5.383, 4.68], [6.213, 0.008, 4.692], [4.658, 2.689, 4.702], [3.116, 5.384, 4.694], [3.11, 7.185, 5.258], [6.21, 1.796, 5.273], [4.664, 4.48, 5.271], [-3.109, 7.176, 5.272], [-0.009, 1.782, 5.26], [-1.554, 4.48, 5.257], [0.001, 7.178, 5.254], [3.112, 1.786, 5.272], [1.552, 4.486, 5.224], [1.551, 4.489, 7.117], [0.011, 7.178, 7.161], [3.109, 7.191, 7.168], [-1.545, 4.475, 7.168], [-0.014, 1.779, 7.171], [-3.109, 7.178, 7.183], [4.661, 4.473, 7.216], [3.118, 1.788, 7.219], [6.201, 1.804, 7.218], [1.532, 2.705, 7.659], [3.084, 5.395, 7.674], [0.011, 5.384, 7.686], [6.214, 0.001, 7.749], [-3.084, 5.394, 7.751], [-1.548, 2.689, 7.753], [-1.548, 8.036, 7.768], [4.659, 2.688, 7.77], [4.664, 8.062, 7.802], [1.519, 2.737, 9.551], [3.055, 5.399, 9.577], [0.033, 5.38, 9.598], [6.249, 5.302, 9.632], [3.205, -0.003, 9.663], [6.214, 0.021, 9.683], [-1.552, 2.688, 9.704], [9.239, 0.032, 9.715], [4.616, 2.704, 9.946], [4.643, 4.603, 10.112], [2.97, 1.742, 10.101], [-1.516, 4.494, 10.204], [1.548, 4.487, 10.205], [0.034, 1.804, 10.246], [0.04, 7.147, 10.28], [3.081, 7.157, 10.28], [6.272, 1.764, 10.352], [-3.076, 7.161, 10.971], [-0.69, 5.609, 12.458], [4.029, 5.708, 12.49], [1.558, 1.718, 12.601], [1.626, 7.239, 12.598], [4.19, 2.858, 12.483], [-0.653, 3.035, 12.708], [6.536, 1.816, 13.434], [3.832, -0.019, 14.255], [8.831, 0.055, 14.249], [6.389, 4.855, 14.108], [1.707, 4.779, 14.172], [1.7, 7.109, 16.038], [4.049, 3.028, 15.273], [-2.952, 7.066, 16.11], [-0.601, 3.049, 15.234], [1.709, 2.074, 16.651], [-0.651, 5.359, 17.052], [6.386, 2.067, 16.708], [4.079, 5.37, 17.029], [4.013, 0.348, 17.42], [1.721, 4.342, 18.64], [8.733, 0.332, 17.425], [6.368, 4.3, 18.775], [-0.466, 2.569, 19.536], [-2.941, 7.416, 19.233], [3.899, 2.567, 19.527], [1.712, 7.354, 19.043], [1.716, 1.506, 21.374], [-0.608, 5.647, 20.096], [6.374, 1.686, 20.633], [4.037, 5.664, 20.065]]}, "structure_relaxed_in_r2scan": {"lattice_angstrom": [[9.318, 0.0, 0.0], [-4.659, 8.069, 0.0], [3.184, -0.266, 36.656]], "species": ["Er", "Er", "Er", "Er", "Au", "Au", "Au", "Au", "Au", "Er", "Er", "Er", "Er", "Er", "N", "N", "N", "N", "N", "N", "N", "N", "N", "Al", "Al", "Al", "Al", "Al", "Al", "Al", "Al", "Al", "N", "N", "N", "N", "N", "N", "N", "N", "N", "Al", "Al", "Al", "Al", "Al", "Al", "Al", "Al", "Al", "N", "N", "N", "N", "N", "N", "N", "N", "N", "Al", "Al", "Al", "Al", "Al", "Al", "Al", "Al", "Al", "N", "N", "N", "N", "N", "N", "N", "N", "N", "Al", "Al", "Al", "Al", "Al", "Al", "Al", "Al", "Al", "N", "N", "N", "N", "N", "N", "N", "N", "N", "Al", "Al", "Al", "Al", "Al", "Al", "Al", "Al", "Al", "N", "N", "N", "N", "N", "N", "N", "N", "N", "Al", "Al", "Al", "Al", "Al", "Al", "Al", "Al", "Al", "N", "N", "N", "N", "N", "N", "N", "N", "N", "Al", "Al", "Al", "Al", "Al", "Al", "Al", "Al", "Al", "N", "N", "N", "N", "N", "N", "N", "N", "N", "Al", "Al", "Al", "Al", "Al", "Al", "Al", "Al", "Al", "N", "N", "N", "N", "N", "N", "N", "N", "N", "Al", "Al", "Al", "Al", "Al", "Al", "Al", "Al", "Er", "Au", "Au", "Au", "Au", "Er", "Al", "Au", "Er", "Er", "Er", "Er", "Au", "Au", "Au", "Au", "Er", "Er", "Er", "Er", "Au", "Au", "Au", "Au", "Er", "Er", "Er", "Er", "Au", "Au", "Au", "Au"], "cartesian_positions_angstrom": [[3.166, 5.032, -15.306], [-1.571, 5.131, -15.23], [0.959, 0.32, -15.097], [5.308, 0.321, -15.081], [5.549, 3.436, -14.205], [3.084, 2.115, -13.932], [0.675, 3.513, -14.236], [-1.546, 7.174, -13.32], [3.143, 7.687, -13.583], [7.775, 2.58, -12.68], [5.051, 5.735, -12.262], [1.164, 5.75, -12.277], [1.412, 1.105, -11.846], [4.802, 1.129, -11.854], [3.108, 5.376, -10.438], [1.487, 8.104, -10.287], [0.065, 0.032, -10.282], [3.103, 0.097, -10.309], [-1.553, 2.684, -10.341], [6.15, 5.386, -10.295], [0.064, 5.389, -10.302], [4.676, 2.625, -10.163], [1.536, 2.624, -10.168], [3.104, 7.195, -9.807], [-1.55, 4.51, -9.795], [4.625, 4.435, -9.665], [1.587, 4.436, -9.673], [-3.08, 7.157, -9.647], [-0.027, 7.16, -9.654], [6.273, 1.818, -9.573], [-0.06, 1.82, -9.573], [3.106, 1.832, -9.52], [3.106, 7.172, -7.838], [-1.552, 4.48, -7.828], [4.648, 4.48, -7.765], [-0.015, 7.175, -7.762], [1.565, 4.479, -7.769], [-3.092, 7.174, -7.758], [6.234, 1.796, -7.707], [-0.021, 1.796, -7.708], [3.106, 1.788, -7.666], [3.106, 5.394, -7.19], [6.219, 5.371, -7.201], [-0.005, 5.371, -7.204], [4.648, 8.054, -7.187], [1.563, 8.054, -7.189], [-1.552, 2.718, -7.14], [4.668, 2.696, -7.146], [-1.553, 8.058, -7.133], [1.544, 2.696, -7.146], [-0.007, -0.007, -5.28], [-1.553, 2.698, -5.253], [-3.102, 5.376, -5.289], [3.106, -0.009, -5.248], [1.551, 2.695, -5.255], [-0.003, 5.377, -5.29], [6.218, -0.006, -5.281], [4.661, 2.694, -5.255], [3.106, 5.382, -5.285], [3.105, 7.168, -4.679], [6.212, 1.79, -4.681], [4.661, 4.488, -4.683], [-3.112, 7.167, -4.682], [0.0, 1.79, -4.681], [-1.553, 4.489, -4.677], [0.006, 7.167, -4.682], [3.106, 1.792, -4.678], [1.551, 4.489, -4.683], [3.106, 7.173, -2.781], [6.212, 1.793, -2.781], [4.659, 4.483, -2.781], [-3.106, 7.173, -2.781], [0.0, 1.793, -2.781], [-1.553, 4.483, -2.781], [0.0, 7.173, -2.781], [3.106, 1.793, -2.781], [1.553, 4.483, -2.781], [0.0, 0.0, -2.193], [-1.553, 2.69, -2.193], [-3.106, 5.38, -2.193], [3.106, 0.0, -2.193], [1.553, 2.69, -2.193], [0.0, 5.38, -2.193], [6.212, 0.0, -2.193], [4.659, 2.69, -2.193], [3.106, 5.38, -2.193], [0.0, 0.0, -0.294], [-1.553, 2.69, -0.294], [-3.106, 5.38, -0.294], [3.106, 0.0, -0.294], [1.553, 2.69, -0.294], [0.0, 5.38, -0.294], [6.212, 0.0, -0.294], [4.659, 2.69, -0.294], [3.106, 5.38, -0.294], [3.106, 7.173, 0.294], [6.212, 1.793, 0.294], [4.659, 4.483, 0.294], [-3.106, 7.173, 0.294], [0.0, 1.793, 0.294], [-1.553, 4.483, 0.294], [0.0, 7.173, 0.294], [3.106, 1.793, 0.294], [1.553, 4.483, 0.294], [3.106, 7.173, 2.193], [6.212, 1.793, 2.193], [4.659, 4.483, 2.193], [-3.106, 7.173, 2.193], [0.0, 1.793, 2.193], [-1.553, 4.483, 2.193], [0.0, 7.173, 2.193], [3.106, 1.793, 2.193], [1.553, 4.483, 2.193], [0.0, 0.0, 2.781], [-1.553, 2.69, 2.781], [-3.106, 5.38, 2.781], [3.106, 0.0, 2.781], [1.553, 2.69, 2.781], [0.0, 5.38, 2.781], [6.212, 0.0, 2.781], [4.659, 2.69, 2.781], [3.106, 5.38, 2.781], [0.003, 0.001, 4.67], [-1.561, 2.686, 4.681], [-3.108, 5.379, 4.686], [3.102, 0.003, 4.68], [1.557, 2.678, 4.683], [-0.004, 5.385, 4.668], [6.214, 0.009, 4.681], [4.658, 2.693, 4.684], [3.114, 5.382, 4.679], [3.112, 7.184, 5.267], [6.204, 1.799, 5.29], [4.663, 4.478, 5.287], [-3.11, 7.177, 5.283], [-0.009, 1.784, 5.269], [-1.553, 4.48, 5.267], [0.0, 7.18, 5.264], [3.117, 1.788, 5.287], [1.551, 4.485, 5.234], [1.553, 4.489, 7.105], [0.01, 7.174, 7.152], [3.106, 7.19, 7.156], [-1.546, 4.477, 7.16], [-0.016, 1.778, 7.163], [-3.109, 7.182, 7.18], [4.66, 4.471, 7.207], [3.117, 1.79, 7.207], [6.198, 1.81, 7.212], [1.532, 2.705, 7.684], [3.083, 5.395, 7.702], [0.014, 5.38, 7.716], [6.212, 0.003, 7.77], [-3.085, 5.393, 7.773], [-1.548, 2.692, 7.779], [-1.543, 8.041, 7.792], [4.655, 2.688, 7.83], [4.656, 8.061, 7.825], [1.516, 2.724, 9.547], [3.054, 5.398, 9.576], [0.044, 5.373, 9.596], [6.251, 5.314, 9.634], [3.206, -0.005, 9.667], [6.211, 0.025, 9.668], [-1.556, 2.691, 9.701], [9.234, 0.029, 9.717], [4.615, 2.708, 9.921], [4.644, 4.622, 10.158], [2.958, 1.736, 10.168], [-1.51, 4.501, 10.242], [1.556, 4.474, 10.242], [0.029, 1.805, 10.277], [0.051, 7.137, 10.306], [3.065, 7.152, 10.32], [6.268, 1.76, 10.372], [-3.073, 7.166, 10.93], [-0.737, 5.643, 12.493], [4.083, 5.726, 12.53], [1.602, 1.747, 12.593], [1.661, 7.264, 12.627], [4.217, 2.901, 12.461], [-0.687, 3.016, 12.669], [6.471, 1.847, 13.569], [3.84, 0.067, 14.21], [8.835, 0.121, 14.194], [6.384, 4.893, 14.071], [1.703, 4.788, 14.086], [1.706, 7.228, 15.792], [4.044, 3.117, 15.171], [-2.966, 7.121, 15.962], [-0.61, 3.107, 15.151], [1.702, 2.11, 16.463], [-0.635, 5.497, 16.79], [6.355, 2.11, 16.67], [4.033, 5.508, 16.808], [3.981, 0.457, 17.285], [1.698, 4.455, 18.293], [8.721, 0.463, 17.242], [6.332, 4.488, 18.424], [-0.416, 2.804, 19.204], [-3.02, 7.507, 18.954], [3.808, 2.813, 19.244], [1.686, 7.367, 18.712], [1.654, 1.676, 20.98], [-0.655, 5.828, 19.735], [6.364, 1.834, 19.946], [3.998, 5.81, 19.79]]}}], "notes_on_the_results": {"notes": ["in 1 of its 2 cells the two crystals have mixed, so the interface isn't abrupt: the barrier there is that of the mixed layer found, and not of the contact's own crystal and face, and the interface energy includes the heat of that reaction, as far as this thin cell and short search let it go", "the search could add or remove atoms at the chemical potentials given, as if from a reservoir, and the interface energy includes what that gained; had the two crystals been their only source, with pure elements left over, the same cells would give 1.17 J/m², or less if those elements reacted in turn"]}, "run_times": ["structure search with the learned potential PET-MAD, 2 runs (160 to 207 atoms): 767 to 786 s each on 16 vCPUs (AMD EPYC).", "r²SCAN relaxation in our DFT code, 2 runs (160 to 207 atoms): 165 to 357 s each on 16 vCPUs (AMD EPYC).", "r²SCAN single point in our DFT code (160 atoms): 784 s on 16 vCPUs (Intel Xeon).", "r²SCAN single point in our DFT code (207 atoms): 251 s on 16 vCPUs (AMD EPYC)."]}